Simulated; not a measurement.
{"formula": "Ni3RhIr2", "space_group": "Fddd", "property": "orbital make-up of the electronic states", "method": {"name": "r²SCAN, with Löwdin's projections of the states", "program": "our DFT code", "known_error": "In our tests on 61 crystals, our DFT code and VASP agreed within 0.05 eV on a centre and 1 point on a share nine times in ten, but another choice of orbitals often changes a share by 10 to 60% of itself, and typically moves a centre by 0.1 eV, or by 0.3 for an early metal's d and 0.7 for a metal's p."}, "notes": ["Our DFT code projects the states on free atoms' orbitals, made orthogonal by Löwdin's method, and our own script averages over energy, so counts and shares are approximate.", "A shell's centre is the mean energy of the middle 80% of its filled states, over all its element's atoms, and its marks are the means around their 10% and 90% points. Its count includes its share of the bonds, so a formally empty shell has one too.", "Energies are from the Fermi level, and states are counted down to −12 eV. A shell may have gaps between its marks, so its centre is a mean and needn't be a level. Weight in a distant band can pull a mark far out, and the centre too.", "Densities of states are of both spins, and are converged to about 5%, except beside narrow peaks and in dips. Those at the Fermi level are averaged over about 0.1 eV, so beside a steep edge they take in its tail.", "The rest of the states lies in shells that aren't named, such as most elements' outer s, or in no orbital, as between the atoms. Most metals' empty p shells aren't projected on, so their neighbours' counts and shares take in part of that weight.", "These states are calculated without spin–orbit coupling, which would split Ir 5d."], "caution": "The crystal's structure or ground state is in some doubt; see the notes after the results.", "values": {"filled_shells": {"Ni 3d": {"electrons_per_atom": 8.8, "centre_eV": -2.02, "lower_mark_eV": -4.4, "upper_mark_eV": -0.6}, "Rh 4d": {"electrons_per_atom": 8.2, "centre_eV": -3.41, "lower_mark_eV": -5.9, "upper_mark_eV": -0.8}, "Ir 5d": {"electrons_per_atom": 7.9, "centre_eV": -3.93, "lower_mark_eV": -6.2, "upper_mark_eV": -0.9}}, "states_at_the_fermi_level_per_eV_per_atom": 1.13, "mean_states_per_eV_per_atom_in_ranges_from_the_fermi_level": {"−1.5 to 0 eV": 1.59, "−0.3 to 0 eV": 1.07, "0 to 0.3 eV": 1.21, "0 to 1.5 eV": 0.85}, "shares_at_the_fermi_level_percent": {"Ni 3d": 49, "Ir 5d": 30, "Rh 4d": 17, "the rest": 4}, "states_at_the_fermi_level_per_eV_per_atom_of_its_element": {"Ni 3d": 1.1, "Rh 4d": 1.18, "Ir 5d": 1.01}}, "structure": {"origin_choice": 2, "cell": {"a": 5.131, "b": 7.477, "c": 15.393}, "sites": [["Ni", "8a", 0.125, 0.125, 0.125], ["Ni", "16g", 0.125, 0.125, 0.4576], ["Rh", "8b", 0.125, 0.125, 0.625], ["Ir", "16g", 0.125, 0.125, 0.2902]], "relaxed_in": "r²SCAN", "starting_structure": "a calculated one from the Alexandria database"}, "ground_state": {"method": "r²SCAN", "program": "our DFT code", "energy_above_hull_meV_per_atom": 11, "magnetic_order": "ferromagnetic", "kind_of_order_is_decided_in_this_method": false}, "notes_on_the_results": {"notes": ["Within 1.5 eV of the Fermi level the density of states, per eV and atom and averaged over about 0.1 eV, is highest (1.98) at −1.40 eV. Within 1.5 eV of the Fermi level it is lowest (0.30) at the upper end of that range.", "The remaining notes are on the crystal's structure and ground state.", "The magnetic order is undecided, since the lowest states are too close to rank with confidence. DFT often gives a metal weak moments that the real one lacks, so this one's may not be real."]}, "run_times": {"this_property": ["Our DFT code, r²SCAN single point with density of states (12 atoms, 9×9×9 k-mesh, 16×16×16 k-mesh for the density of states, spin-polarised): 3.5 min on 16 vCPUs (AMD EPYC)."]}}